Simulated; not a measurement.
{"formula": "NdIr4B4", "space_group": "P4_2/n", "property": "optical response and colour of a metal", "method": {"name": "r²SCAN", "program": "our DFT code", "known_error": "In our tests on 21 metals, its reflectance near 633 nm missed the measured one by 4 percentage points in the median, but by 19 to 28 in copper, TiN and AuAl₂, and in an earlier test by 38 in VN."}, "notes": ["The spectrum is that of independent particles, without local fields or spin–orbit coupling. The free electrons' damping isn't calculated, but taken as 0.1 eV. The transitions between bands are smeared by 0.1 eV, and their lifetimes, which would smooth peaks and dips, are left out.", "A reflectance is a flat surface's at normal incidence, and the colour is that of its mirror reflection in daylight. They and ε are means over polarisations. The film is free-standing and has that mean ε, and the sunlight is AM1.5G. The sphere is far smaller than the wavelength, and a value for a range is a mean over photon energy.", "The 4f electrons of Nd are held in the core, so every transition from or to them is missing.", "The lowest plasmon is taken as the first energy at which ε₁ rises through zero with an ε₂ under 2, or under 5 if that zero is sharp. The strongest peak of energy loss can lie far higher. Over 8 eV ε₁ often grazes zero, so the plasmon can be many eV wide, and another zero could have counted. Its energy hasn't been tested against measurement.", "The remaining notes are on the crystal's structure and ground state.", "Nd is calculated as trivalent, with its 4f electrons held in the core, so their moment and levels are left out. Its PAW file is pslibrary's, regenerated with an added f projector that was set by agreement with VASP.", "The ground state's values with spin–orbit coupling are our DFT code's without it, plus the changes that VASP finds in r²SCAN, since our DFT code can't add it with our PAW files that hold 4f electrons in the core."], "values": {"unscreened_plasma_energy_of_free_electrons_eV": 2.45, "least_unscreened_plasma_energy_over_polarisations_eV": 1.68, "polarisation_of_plasmon_and_onset": "along c", "lowest_plasmon_eV": 19.8, "interband_onset_eV": null, "reflectance_percent": {"450 nm": 45, "550 nm": 48, "633 nm": 48, "650 nm": 48}, "permittivity_at_633_nm": {"ε1": 11, "ε2": 19}, "interband_ε2": {"0.5 eV": 46, "0.75 eV": 31, "1 eV": 18, "1.25 eV": 20, "1.5 eV": 18, "2 eV": 19, "3 eV": 14, "5 eV": 10}, "colour_CIELAB": {"L*": 75, "a*": 0, "b*": 3, "C*": 3}, "sunlight_absorbed_by_an_opaque_piece_percent": 50, "daylight_through_a_10_nm_film_percent": 23, "width_of_hyperbolic_range_eV": 0.0, "absorption_of_a_small_sphere_in_water_um2_per_um3": {"400 to 700 nm": 12, "700 to 1350 nm": 4.8}, "mean_interband_ε2_from_800_to_2500_nm": 25}, "structure": {"origin_choice": 2, "cell": {"a": 7.668, "c": 3.962}, "sites": [["Nd", "2a", 0.25, 0.25, 0.25], ["Ir", "8g", 0.0903, 0.6409, 0.1417], ["B", "8g", 0.0288, 0.9079, 0.1429]], "relaxed_in": "r²SCAN", "starting_structure": "a measured one from the Crystallography Open Database"}, "ground_state": {"method": "r²SCAN", "program": "our DFT code", "energy_above_hull_meV_per_atom": 0, "magnetic_order_without_4f_moments": "none"}, "notes_on_the_results": {"notes": ["The free electrons' plasma energy is 2.45 eV (1.7 across c and 3.5 along c). The plasmon is given for light polarised along c, where the crystal conducts best. That polarisation's ε₁ first rises through zero at 1.12 eV, but with an ε₂ of 19 that is too damped to count as a plasmon. The lowest zero that is sharp, or has little loss, is the plasmon at 19.80 eV.", "For light polarised along c, the ε₂ of the transitions between bands is already over 1 at 0.3 eV, the lowest energy that is looked at, so no onset is given. A clear window, in which it stays under 1 just above the plasmon, is looked for only where the plasmon lies under 5 eV.", "At 633 nm, depending on the polarisation, it reflects 49% across c and 45% along c, a contrast of 4 points.", "The absorption of a small sphere of it in water has no strong, clear peak between 0.5 and 5 eV, but rises to 45 μm² per μm³ by 5 eV. The sphere's plasmon needs ε₁ near −3.5 and a small ε₂.", "From 0.3 eV, the lowest energy that is looked at, to 1.12 eV, ε₁ is negative for one polarisation and positive for another, and that is the widest of several such stretches. But to count as hyperbolic it has to be larger in size than ε₂ in both, and no such range is 0.05 eV wide. Within that stretch it comes nearest at 0.90 eV, where ε is 12 + 21i across c and −14 + 24i along c."]}, "run_times": {"this_property": ["Our DFT code, r²SCAN single point with independent-particle optics (18 atoms, 252 k-points, 124 empty bands): 39 min on 16 vCPUs (AMD EPYC)."]}}